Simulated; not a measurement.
{"formula": "Tl4HgI6", "space_group": "P4/mnc", "property": "effective masses", "method": {"name": "r²SCAN+rVV10 without spin–orbit coupling or phonons, as the bare bands' conductivity masses, averaged over each edge's carriers at 300 K", "program": "The DFT code and BoltzTraP2 26.3.1", "known_error": "In our tests against HSE06 with spin–orbit coupling, r²SCAN's mean masses were 8% off for the electrons of 12 semiconductors and 13% off for the holes of nine, which were mostly too light."}, "notes": ["A carrier's mass is the harmonic mean over directions.", "The distance to the next band is the least at one k-point, among the states within 0.1 eV of the edge.", "Spin–orbit coupling on its heavy atoms can change the masses markedly.", "The remaining notes are on the crystal's structure and ground state.", "Without spin–orbit coupling, the gap in r²SCAN+rVV10 of a halide of Tl or Pb is typically about 10% too narrow."], "structure": {"cell": {"a": 9.321, "c": 9.296}, "sites": [["Tl", "8g", 0.1458, 0.6458, 0.25], ["Hg", "2a", 0, 0, 0], ["I", "4e", 0, 0, 0.2917], ["I", "8h", 0.1444, 0.327, 0]], "relaxed_in": "r²SCAN+rVV10", "starting_structure": "a measured one from the Crystallography Open Database"}, "values": {"electron_mass_mₑ": 0.36, "electron_masses_by_direction_mₑ": {"in the ab plane": 0.85, "along c": 0.16}, "electron_density_of_states_mass_mₑ": 0.47, "effective_density_of_conduction_states_at_300_K_per_cm3": 8.1e+18, "conduction_bottom_at": "Γ", "distance_to_the_next_conduction_band_eV": 0.34, "hole_mass_mₑ": 0.55, "hole_masses_by_direction_mₑ": {"in the ab plane": 0.55, "along c": 0.54}, "hole_density_of_states_mass_mₑ": 0.52, "effective_density_of_valence_states_at_300_K_per_cm3": 9.4e+18, "valence_top_at": "Γ", "distance_to_the_next_valence_band_eV": 0.13}, "ground_state": {"method": "r²SCAN+rVV10", "program": "dft", "energy_above_hull_meV_per_atom": 0, "magnetic_order": "none"}, "notes_on_the_results": {"notes": ["The remaining notes are on the crystal's structure and ground state.", "The crystal's relaxation began in space group P4nc with 22 atoms in the primitive cell, and ended within 0.03 Å of the higher symmetry of space group P4/mnc."]}, "run_times": {"this_property": ["r²SCAN+rVV10 single point with band energies, 6 runs (22 atoms, 3×3×3 k-mesh): from 22 s (bands at 18 k-points) to 4.9 min (bands at 320 k-points) on 16 vCPUs (AMD EPYC), summing to 14 min.", "BoltzTraP2, band interpolation and Boltzmann transport (22 atoms, 7 bands, 374 irreducible k-points): 11 s on 4 vCPUs (AMD EPYC).", "Together these used 3.7 vCPU-hours."]}}